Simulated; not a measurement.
{"formula": "Pt2O3", "space_group": "Cmmm", "property": "relaxed structure and formation energy", "method": {"name": "r²SCAN", "program": "our DFT code", "known_error": "On oxides and halides in our tests, it missed measured formation enthalpies by 0.07 eV per atom and volumes by 1% on average. Its competing phases and elements may have used any of our builds. Put on one zero, their energies agreed within 0.13 meV per atom in nine of ten, but about one magnetic run in fifty ended in another state."}, "notes": ["A learned potential took the relaxation's first steps, and DFT finished it. No distortion of lower symmetry was looked for, except any that an order of spins or orbitals brings, so the crystal may be unstable against one.", "The values with spin–orbit coupling rest on a further run, with no atom moved. All the others leave it out. In our tests on six compounds, our DFT code and VASP differed by 0.01 eV per atom on average in the coupling's effect on the formation energy.", "The hull is built from a list of measured and predicted phases of these elements, in the same method. Most of those were relaxed by a learned potential and then loosely by DFT, which in a few left the potential's cell as it was.", "In our tests the cohesive energies of 22 transition metals missed by 0.4 eV per atom on average, and a compound carries its elements' errors in proportion.", "The states at the Fermi level are averaged over about 0.1 eV.", "A label such as Pt1 counts that element's sites, in the structure's order.", "The formation energy is relative to fcc Pt and O₂ molecules.", "Our list of phases has no other structure of this formula, so none was compared."], "values": {"formation_energy_eV_per_atom": -0.466, "energy_above_hull_meV_per_atom": 124, "cohesive_energy_eV_per_atom": 4.44, "band_gap_eV": 0.0, "states_at_fermi_level_per_eV_per_atom": 0.34, "unenhanced_sommerfeld_coefficient_mJ_per_K2_per_mol_of_atoms": 0.79, "density_g_per_cm3": 12.34, "volume_Å3_per_atom": 11.79, "magnetic_order": "none", "formation_energy_with_spin_orbit_eV_per_atom": -0.477, "band_gap_with_spin_orbit_eV": 0.0, "states_at_fermi_level_with_spin_orbit_per_eV_per_atom": 0.35, "dimensions_of_bonding": 3, "is_polar": false, "nearest_neighbours_Å": {"Pt–O": 1.97}, "neighbours": {"Pt1": "8 O (4 at 2.09 and 4 at 2.65 Å) [PtO₄ square, angles 84 to 96°]", "Pt2": "4 O at 1.97 Å [PtO₄ square, angles 85 to 95°]", "Pt3": "6 O (4 at 2.01 and 2 at 2.19 Å) [PtO₆ octahedron, angles 79 to 101°]", "O1": "4 Pt (2 at 2.09 and 2 at 2.19 Å)", "O2": "4 Pt (1 at 1.97, 2 at 2.01 and 1 at 2.65 Å)"}, "shortest_distances_of_other_pairs_Å": {"Pt–Pt": 3.11}, "lowest_mixture_of_other_formulas": [{"formula": "Pt3O4", "space_group": "Pm-3n", "share_of_atoms": 0.7, "formation_energy_eV_per_atom": -0.575, "structure_is_from": "the Materials Project"}, {"formula": "PtO2", "space_group": "Pnnm", "share_of_atoms": 0.3, "formation_energy_eV_per_atom": -0.625, "structure_is_from": "the Materials Project"}], "energy_above_that_mixture_meV_per_atom": 124}, "structure": {"cell": {"a": 7.483, "b": 10.132, "c": 3.111}, "sites": [["Pt", "2a", 0, 0, 0], ["Pt", "2b", 0.5, 0, 0], ["Pt", "4f", 0.25, 0.25, 0.5], ["O", "4j", 0, 0.1371, 0.5], ["O", "8p", 0.1944, 0.3687, 0]], "relaxed_in": "r²SCAN", "before_relaxation": {"source": "a calculated one from the Alexandria database", "space_group": "Cmmm", "cell": {"a": 7.573, "b": 10.247, "c": 3.16}, "sites": [["Pt", "2a", 0, 0, 0], ["Pt", "2b", 0.5, 0, 0], ["Pt", "4f", 0.25, 0.25, 0.5], ["O", "4j", 0, 0.1351, 0.5], ["O", "8p", 0.1971, 0.3702, 0]]}}, "notes_on_the_results": {"notes": ["Through its 8 O, Pt1 shares edges with 12 Pt. Through its 4 O, Pt2 shares edges with 2 Pt, and corners with 8 Pt (Pt–O–Pt 124°). Through its 6 O, Pt3 shares edges with 6 Pt, and corners with 6 Pt (Pt–O–Pt 117 to 124°).", "No lower state came from starting with parallel or opposed spins."]}, "run_times": {"relaxation_and_ground_state": ["The learned potential PET-MAD, first guess at the structure, which DFT may not use (10 atoms): 14 s on 4 vCPUs (AMD EPYC).", "Our DFT code, r²SCAN single point, 17 runs: from 6 s (10 atoms, 168 k-points, light settings) to 22 s (20 atoms, 75 k-points, spin-polarised, light settings) on 4 vCPUs (AMD EPYC), summing to 3.6 min.", "Our DFT code, r²SCAN single point, 3 runs (20 atoms, spin-polarised, light settings): from 8 s (75 k-points) to 11 s (80 k-points) on 16 vCPUs (AMD EPYC), summing to 29 s.", "Our DFT code, r²SCAN relaxation (10 atoms, 300 k-points, 6 steps): 10 s on 16 vCPUs (AMD EPYC).", "Our DFT code, r²SCAN single point with band energies (10 atoms, 384 k-points, bands at 322 k-points): 11 s on 16 vCPUs (AMD EPYC).", "Our DFT code, r²SCAN single point with density of states (10 atoms, 150 k-points, 1,200-point k-mesh for the density of states): 8 s on 16 vCPUs (AMD EPYC).", "Our DFT code, r²SCAN+SOC single point with density of states (10 atoms, 150 k-points, 1,200-point k-mesh for the density of states): 21 s on 16 vCPUs (AMD EPYC).", "Together these used 36 vCPU-minutes."]}}